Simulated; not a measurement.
{"formula": "Ag6Au5Sb", "space_group": "C2/m", "property": "electric field gradients and quadrupole couplings", "method": {"name": "r²SCAN", "program": "dft", "known_error": "In our tests on 74 crystals, 83 quadrupole couplings of various elements lay typically 10% from the measured ones, and within 25% four times in five, though small ones can be far off."}, "notes": ["Spin–orbit coupling is left out, which can move the gradients at and beside Au and Sb. In our tests it moved some heavy elements' by next to nothing, and Bi's in Bi₂Se₃ by over half."], "caution": "Some of these results are doubtful; see the notes after them.", "structure": {"cell": {"a": 5.119, "b": 8.829, "c": 9.713, "beta": 99.91}, "sites": [["Ag", "4i", 0.2483, 0, 0.7558], ["Ag", "8j", 0.2467, 0.1681, 0.2444], ["Au", "2a", 0, 0, 0], ["Au", "4g", 0, 0.3331, 0], ["Au", "4h", 0, 0.1668, 0.5], ["Sb", "2d", 0, 0.5, 0.5]], "relaxed_in": "r²SCAN", "starting_structure": "a calculated one from the Alexandria database"}, "values": {"sites": null}, "ground_state": {"method": "r²SCAN", "program": "dft", "energy_above_hull_meV_per_atom": 64, "magnetic_order": "none"}, "notes_on_the_results": {"notes": ["The gradients are for atoms at rest. Vzz is the tensor's principal value of largest size, in 10²¹ V/m², and η its asymmetry. C_Q is the size of eQVzz/h, for ¹⁹⁷Au, which has spin 3/2 and Q = +547 mb (Stone, IAEA, INDC(NDS)-0833, 2021). A site's number counts its element's sites in the structure's order. None is given as a value, since a gradient at Au didn't settle.", "At Au1, Vzz = +3.97 at 38° to its shortest bond (to Ag) and η = 0.03, so ¹⁹⁷Au has C_Q = 52.5 MHz and its NQR line at 26.3 MHz. A coarser mesh of k-points changes it by 24%.", "At Au2, Vzz = +4.41 at 38° to its shortest bond (to Ag) and η = 0.06, so ¹⁹⁷Au has C_Q = 58.4 MHz and its NQR line at 29.2 MHz. A coarser mesh of k-points changes it by 16%.", "The gradient at Au3 didn't settle, since its Vzz of about +1.89 changes by 1.04 on a coarser mesh of k-points.", "By Löwdin's projections, Au1's d orbitals hold 9.79 electrons, and dxy + dx²−y² − (dxz + dyz)/2 − dz² is 0.00, with z along the axis of Vzz; Au2's d orbitals hold 9.79 electrons, and dxy + dx²−y² − (dxz + dyz)/2 − dz² is 0.00, with z along the axis of Vzz. These counts move charge from anions to cations, so they compare only between sites with like neighbours, and to about 0.03 electron. A positive imbalance makes Vzz more positive, but uneven p orbitals, which aren't counted, often outweigh it.", "Vzz at other sites: Ag1 −2.34, Ag2 −2.38, Sb −16.9.", "At another element's site that isn't called unsure, a coarser mesh of k-points may change the gradient by up to a quarter, or by 0.04 × 10²¹ V/m² where it is small."]}, "run_times": {"this_property": ["r²SCAN single point with electric field gradients, 2 runs (12 atoms, 800 eV cutoff): 76 s (432 k-points) and 2.4 min (1,014 k-points) on 16 vCPUs (Intel Xeon).", "r²SCAN single point (12 atoms, 432 k-points): 18 s on 16 vCPUs (AMD EPYC).", "Together these used 63 vCPU-minutes."]}}